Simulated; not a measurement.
{"formula": "CaV(BO3)2", "space_group": "P-1", "property": "phonon spectrum", "method": {"name": "harmonic phonons by finite displacements in r²SCAN+U", "program": "The DFT code for the forces and phonopy 4.13 for the interpolation, with our own scripts for the force constants and sums", "known_error": "In our tests of r²SCAN on magnetic insulators, mostly with a U, the highest optical frequency at Γ, without any longitudinal shift, was typically 1% from the measured one and at worst 35% (17 crystals), and the entropy, which lacks the spins' part, up to 22% too low (4)."}, "notes": ["The force constants are from frozen waves at 8 distinct wavevectors, on a superlattice that is at least 9 Å across.", "The LO–TO splitting is from Born charges and ε∞ found by perturbation theory with PBEsol+U, on the crystal as relaxed in PBEsol+U, with a U of 2.4 eV on V, so the longitudinal modes and the highest frequency are less sure than the rest.", "The optical frequencies at Γ are without the shift of the longitudinal modes.", "On a superlattice under 10 Å across the displacements may be off by 5% or more, since it has few of the long waves on which they rest.", "The sums over the modes are given whether or not the crystal survives to each temperature, and leave out anharmonicity, thermal expansion and the spins' part.", "An instability between the calculated wavevectors could be missed, as could a weak one to a uniform strain.", "The Debye temperature is that of a Debye spectrum with the same mean frequency, and can lie far from the usual one, which rests on the sound waves.", "The dispersion's lines are in the reciprocal axes of the conventional cell, and run from Γ up to the wave that doubles the primitive cell. A point with * is interpolated, which is least sure for the lowest branches, and can make a real mode imaginary. At ζ = 0 the longitudinal modes have their shift for that direction. On a superlattice under 10 Å across, a low mode with * can be off by half or more, as one was in our test of HfVGe.", "Wavevectors q are in the reciprocal axes of the conventional cell.", "The remaining notes are on the crystal's structure and ground state.", "r²SCAN+U can choose the wrong magnetic order, or give one to a crystal that really has none.", "A U can give moments to a compound with one d electron that really has none, as it does the metal SrVO₃, and VO₂, whose ions really pair."], "caution": "The crystal's structure or ground state is in some doubt; see the notes after the results.", "structure": {"cell": {"a": 4.742, "b": 4.759, "c": 5.856, "alpha": 113.66, "beta": 89.93, "gamma": 119.01}, "sites": [["Ca", "1a", 0, 0, 0], ["V", "1f", 0.5, 0, 0.5], ["B", "2i", 0.2359, 0.4769, 0.7106], ["O", "2i", 0.0677, 0.5632, 0.2795], ["O", "2i", 0.2894, 0.2158, 0.7132], ["O", "2i", 0.4985, 0.2132, 0.2781]], "relaxed_in": "r²SCAN+U (U = 1 eV on V)", "starting_structure": "a calculated one from the Alexandria database"}, "values": {"has_imaginary_modes": false, "highest_frequency_cm-1": 1407, "optical_frequencies_at_gamma_cm-1": [170, 184, 207, 213, 222, 275, 281, 293, 310, 350, 361, 376, 413, 428, 450, 568, 616, 629, 641, 709, 736, 958, 974, 1158, 1158, 1245, 1250], "highest_longitudinal_frequency_at_gamma_cm-1": 1406, "frequencies_at_zone_boundary_cm-1": {"q = (1/2, 1/2, 1/2)": [93, 128, 159, 182, 187, 226, 229, 242, 286, 290, 299, 337, 357, 371, 390, 403, 428, 454, 577, 602, 652, 669, 711, 722, 952, 958, 1190, 1234, 1271, 1341], "q = (0, 1/2, 0)": [93, 136, 159, 181, 185, 213, 226, 233, 250, 285, 291, 306, 331, 361, 379, 395, 451, 458, 616, 621, 637, 648, 709, 726, 960, 967, 1161, 1179, 1273, 1363], "q = (0, 0, 1/2)": [93, 97, 136, 139, 161, 212, 224, 251, 277, 282, 299, 302, 321, 379, 393, 393, 458, 483, 565, 619, 628, 644, 749, 773, 966, 976, 1156, 1163, 1245, 1252], "q = (1/2, 1/2, 0)": [102, 142, 180, 181, 193, 214, 240, 254, 255, 292, 313, 317, 350, 372, 390, 398, 431, 440, 577, 603, 661, 674, 714, 716, 953, 955, 1192, 1240, 1278, 1340], "q = (1/2, 0, 1/2)": [106, 141, 158, 168, 174, 222, 226, 244, 275, 287, 303, 323, 338, 374, 383, 397, 434, 466, 596, 597, 653, 663, 709, 726, 955, 962, 1180, 1186, 1270, 1388], "q = (1/2, 0, 0)": [116, 132, 179, 185, 186, 205, 234, 253, 266, 287, 290, 315, 350, 364, 370, 383, 440, 453, 586, 615, 656, 661, 714, 716, 955, 960, 1181, 1183, 1288, 1397], "q = (0, 1/2, 1/2)": [120, 138, 169, 187, 191, 197, 249, 260, 262, 270, 284, 316, 317, 337, 368, 397, 447, 454, 615, 629, 644, 647, 708, 717, 962, 963, 1158, 1197, 1266, 1366]}, "dispersion_cm-1": {"(ζ, 0, 0)": {"ζ = 0": [0, 0, 0, 170, 194, 207, 218, 222, 276, 285, 293, 320, 350, 361, 413, 426, 450, 504, 568, 619, 629, 659, 711, 736, 958, 974, 1159, 1159, 1250, 1399], "ζ = 1/4*": [65, 100, 156, 170, 187, 196, 233, 247, 265, 279, 295, 321, 353, 369, 391, 401, 439, 463, 604, 617, 628, 661, 709, 729, 951, 971, 1169, 1174, 1269, 1398], "ζ = 1/2": [116, 132, 179, 185, 186, 205, 234, 253, 266, 287, 290, 315, 350, 364, 370, 383, 440, 453, 586, 615, 656, 661, 714, 716, 955, 960, 1181, 1183, 1288, 1397]}, "(0, ζ, 0)": {"ζ = 0": [0, 0, 0, 171, 184, 207, 222, 223, 275, 281, 293, 312, 350, 375, 413, 416, 450, 510, 568, 627, 629, 650, 717, 736, 960, 974, 1159, 1205, 1250, 1340], "ζ = 1/4*": [85, 108, 142, 168, 186, 192, 233, 247, 260, 264, 290, 300, 349, 368, 376, 411, 441, 493, 602, 623, 633, 647, 709, 734, 957, 973, 1155, 1191, 1267, 1352], "ζ = 1/2": [93, 136, 159, 181, 185, 213, 226, 233, 250, 285, 291, 306, 331, 361, 379, 395, 451, 458, 616, 621, 637, 648, 709, 726, 960, 967, 1161, 1179, 1273, 1363]}, "(0, 0, ζ)": {"ζ = 0": [0, 0, 0, 172, 186, 207, 222, 256, 277, 282, 293, 329, 350, 361, 376, 413, 450, 490, 568, 617, 629, 641, 736, 774, 967, 974, 1158, 1159, 1245, 1250], "ζ = 1/4*": [58, 60, 103, 159, 163, 208, 226, 260, 280, 285, 289, 314, 335, 367, 385, 407, 454, 486, 567, 618, 628, 643, 742, 774, 967, 975, 1156, 1161, 1245, 1251], "ζ = 1/2": [93, 97, 136, 139, 161, 212, 224, 251, 277, 282, 299, 302, 321, 379, 393, 393, 458, 483, 565, 619, 628, 644, 749, 773, 966, 976, 1156, 1163, 1245, 1252]}}, "density_of_states": {"bin_width_cm-1": 100, "percent_of_modes": [2, 15, 18, 16, 9, 2, 11, 7, 0, 7, 0, 5, 5, 3, 0]}, "mean_frequency_cm-1": 528, "mean_frequency_by_element_cm-1": {"Ca": 202, "V": 317, "B": 879, "O": 501}, "debye_temperature_of_the_mean_frequency_K": 1013, "widest_gap_cm-1": 175, "branch_groups": [{"branches": 18, "range_cm-1": [0, 518], "kinetic_energy_percent": {"O": 60, "Ca": 17, "V": 16}}, {"branches": 4, "range_cm-1": [565, 674], "kinetic_energy_percent": {"O": 87}}, {"branches": 2, "range_cm-1": [703, 774], "kinetic_energy_percent": {"B": 67, "O": 32}}, {"branches": 2, "range_cm-1": [948, 976], "kinetic_energy_percent": {"O": 98}}, {"branches": 4, "range_cm-1": [1151, 1407], "kinetic_energy_percent": {"B": 73, "O": 26}}], "zero_point_energy_meV_per_atom": 98.2, "vibrational_free_energy_meV_per_atom": {"50 K": 98, "100 K": 97, "200 K": 91, "298 K": 80, "600 K": 13, "1000 K": -125}, "vibrational_entropy_J_per_K_mol_atoms": {"50 K": 0.5, "100 K": 2.8, "200 K": 8.7, "298 K": 14.2, "600 K": 27.3, "1000 K": 38.7}, "isochoric_heat_capacity_J_per_K_mol_atoms": {"50 K": 1.5, "100 K": 5.5, "200 K": 11.9, "298 K": 15.7, "600 K": 21.2, "1000 K": 23.4}, "isochoric_specific_heat_at_298_K_J_per_g_K": 0.753, "mean_on_site_force_constant_N_per_m": {"Ca": 114, "V": 386, "B": 591, "O": 324}, "rms_displacement_along_one_axis_at_298_K_Å": {"Ca": 0.086, "V": 0.066, "B": 0.074, "O": 0.084}, "rms_displacement_along_one_axis_at_0_K_Å": {"Ca": 0.049, "V": 0.038, "B": 0.052, "O": 0.056}, "rms_displacement_by_axis_at_298_K_Å": {"Ca": {"a": 0.087, "b": 0.09, "c": 0.085}, "V": {"a": 0.061, "b": 0.061, "c": 0.073}, "B": {"a": 0.068, "b": 0.07, "c": 0.081}, "O": {"a": 0.076, "b": 0.077, "c": 0.095}}}, "ground_state": {"method": "r²SCAN+U", "program": "dft", "energy_above_hull_meV_per_atom": 38, "magnetic_order": "ferromagnetic", "kind_of_order_is_decided_in_this_method": false}, "notes_on_the_results": {"notes": ["The zone's boundary is listed only where a wave doubles the cell. The softest mode there has 40% of its kinetic energy on Ca, 31% on O and 23% on V. Ca moves furthest.", "The forces are those of its calculated ferromagnetic order at 0 K.", "The remaining notes are on the crystal's structure and ground state.", "The magnetic order is undecided, since the lowest states are too close to rank with confidence.", "The gap depends on the order: in r²SCAN+U and on the same k-points, another state, with opposed spins and no net moment, has a gap that is 0.18 eV wider."]}, "run_times": {"this_property": ["r²SCAN+U single point, 153 runs (spin-polarised): from 11 s (10 atoms, 256 k-points) to 53 s (20 atoms, 128 k-points) on 16 vCPUs, summing to 83 min.", "PBEsol+U single point, 4 runs (10 atoms, spin-polarised): from 8 s (60 k-points, light settings) to 14 s (100 k-points) on 4 vCPUs, summing to 41 s.", "PBEsol+U search for the lowest filling of the orbitals, 2 runs (10 atoms, 3×3×3 k-mesh, spin-polarised, light settings): 6 to 39 s each on 4 vCPUs (AMD EPYC).", "PBEsol+U relaxation, 2 runs (10 atoms, spin-polarised): 15 s (432 k-points, 2 steps) and 16 s (100 k-points, 10 steps) on 16 vCPUs (AMD EPYC).", "PBEsol+U single point with band energies, 2 runs (10 atoms, 432 k-points, spin-polarised): 11 s (bands at 32 k-points) and 15 s (bands at 602 k-points) on 16 vCPUs (AMD EPYC).", "PBEsol+U DFPT permittivity and Born charges with their ground state (10 atoms, 256 k-points, further k-points of its own for the field's response, spin-polarised): 92 s on 16 vCPUs (AMD EPYC).", "phonopy, phonon spectrum and thermal properties from given force constants (10 atoms): 5 s on 4 vCPUs (Intel Xeon).", "phonopy, phonon density of states from given force constants (10 atoms): 3 s on 4 vCPUs (Intel Xeon).", "phonopy, phonon dispersion from given force constants (10 atoms): 1 s on 4 vCPUs (Intel Xeon).", "Together these used 23 vCPU-hours."]}}